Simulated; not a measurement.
{"formula": "Au3In2Si", "space_group": "Cmcm", "property": "Mössbauer parameters", "of": {"nucleus": "197Au"}, "method": {"name": "r²SCAN", "program": "dft", "known_error": "Those of linear gold(I) were 11 to 38% too small, and those of square-planar gold(III) up to 1.9 mm/s off, most of all where the measured one is near zero."}, "notes": ["Spin–orbit coupling is left out, which can move the gradients at and beside Au and In. In our tests it moved some heavy elements' by next to nothing, and Bi's in Bi₂Se₃ by over half.", "The line was fitted to shifts from −1.47 to +2.45 mm/s, so one outside that range may be further off."], "caution": "Some of these results are doubtful; see the notes after them.", "structure": {"cell": {"a": 12.469, "b": 6.955, "c": 5.658}, "sites": [["Au", "4a", 0, 0, 0], ["Au", "8e", 0.3632, 0, 0], ["In", "8g", 0.1812, 0.1514, 0.25], ["Si", "4c", 0, 0.689, 0.25]], "relaxed_in": "r²SCAN", "starting_structure": "a calculated one from the Alexandria database"}, "values": {"sites": {"Au1": {"isomer_shift_mm_per_s": null, "quadrupole_splitting_mm_per_s": -1.56, "Vzz_1e21_V_per_m2": -14.7, "asymmetry": 0.0, "Vzz_axis": "at 35° to its shortest bond (to Si)"}, "Au2": {"isomer_shift_mm_per_s": null, "quadrupole_splitting_mm_per_s": -1.57, "Vzz_1e21_V_per_m2": -14.5, "asymmetry": 0.3, "Vzz_axis": "at 50° to its shortest bond (to Si)"}}}, "ground_state": {"method": "r²SCAN", "program": "dft", "energy_above_hull_meV_per_atom": 40, "magnetic_order": "none"}, "notes_on_the_results": {"notes": ["The parameters are for atoms at rest. Velocities are for the γ ray of 77.3 keV. The splitting has the sign of eQVzz, for the ground level's tabulated quadrupole moment Q of +547 mb (Stone, IAEA, INDC(NDS)-0833, 2021). A site's number counts its element's sites in the structure's order.", "At Au1 the isomer shift comes out as +2.78 mm/s.", "At Au1, a coarser mesh of k-points changes the quadrupole splitting by 0.10 mm/s.", "At Au2 the isomer shift comes out as +2.69 mm/s.", "By Löwdin's projections in the DFT code, Au1's d orbitals hold 9.59 electrons, and dxy + dx²−y² − (dxz + dyz)/2 − dz² is +0.05, with z along the axis of Vzz; Au2's d orbitals hold 9.59 electrons, and dxy + dx²−y² − (dxz + dyz)/2 − dz² is +0.02, with z along the axis of Vzz. These counts move charge from anions to cations, so they compare only between sites with like neighbours, and to about 0.03 electron. A positive imbalance makes Vzz more positive, but uneven p orbitals, which aren't counted, often outweigh it.", "The isomer shift is against a source in Pt, from the density at the nucleus by a straight line that is fitted to the measured shifts of 12 sites. It misses those by nearly a fifth of their range, so the shift isn't given as a value."]}, "run_times": {"this_property": ["r²SCAN single point with electric field gradients (12 atoms, 891 k-points): 72 s on 4 vCPUs (Intel Xeon).", "r²SCAN single point with electric field gradients on a coarser k-mesh as a check (12 atoms, 360 k-points): 23 s on 4 vCPUs (Intel Xeon).", "r²SCAN single point (12 atoms, 360 k-points): 15 s on 16 vCPUs (AMD EPYC).", "Together these used 10 vCPU-minutes."]}}